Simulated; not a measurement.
{"formula": "Eu4OI6", "space_group": "P6_3mc", "property": "Mössbauer parameters", "of": {"nucleus": "151Eu"}, "method": {"name": "r²SCAN+rVV10", "program": "dft", "known_error": "In our tests its isomer shifts missed 26 measured ones by 1.3 mm/s on average, of a range of 14."}, "notes": ["The parameters are for atoms at rest. Velocities are for the γ ray of 21.54 keV. The coupling is eQVzz, for the ground level's tabulated quadrupole moment Q of +903 mb (Stone, IAEA, INDC(NDS)-0833, 2021). A site's number counts its element's sites in the structure's order.", "The isomer shift is against EuF₃, from the density at the nucleus by a straight line that is fitted to the measured shifts of 26 sites. It spreads the shifts of Eu(II) about half as widely again as they are measured. For Eu(III) it has held only in oxides and a fluoride. Beside Cl and Br, r²SCAN left that ion partly divalent, and its shift 4 mm/s too low. We haven't compared this nucleus's calculated couplings with measured ones.", "Spin–orbit coupling is left out, which can move the gradients at and beside Eu and I. In our tests it moved some heavy elements' by next to nothing, and Bi's in Bi₂Se₃ by over half.", "The gradients are those of the magnetic state, whose order, uneven filling of the orbitals or slight distortion can give a site a gradient or an asymmetry that the structure's symmetry forbids.", "The line was fitted to shifts from −13.6 to +0.8 mm/s, so one outside that range may be further off.", "The remaining notes are on the crystal's structure and ground state.", "r²SCAN can make the volume of a compound of divalent Eu 5% too small.", "r²SCAN puts europium's filled 4f states too high, so the real gap may be much wider than r²SCAN's.", "With spin–orbit coupling a gap in r²SCAN+rVV10 is usually too narrow, so it needn't be nearer the real one than the gap without.", "r²SCAN+rVV10 can choose the wrong magnetic order, or give one to a crystal that really has none."], "caution": "The crystal's structure or ground state is in some doubt; see the notes after the results.", "structure": {"cell": {"a": 10.336, "c": 7.951}, "sites": [["Eu", "2b", "1/3", "2/3", 0], ["Eu", "6c", 0.2062, 0.7938, 0.3893], ["O", "2b", "1/3", "2/3", 0.2961], ["I", "6c", 0.1343, 0.8657, 0.0115], ["I", "6c", 0.465, 0.535, 0.6956]], "relaxed_in": "r²SCAN+rVV10", "starting_structure": "a measured one from the Crystallography Open Database"}, "values": {"sites": {"Eu1": {"isomer_shift_mm_per_s": -13.8, "quadrupole_coupling_mm_per_s": -28.83, "Vzz_1e21_V_per_m2": -22.9, "asymmetry": 0, "Vzz_axis": "along c (towards a neighbouring O)"}, "Eu2": {"isomer_shift_mm_per_s": -13.5, "quadrupole_coupling_mm_per_s": -22.69, "Vzz_1e21_V_per_m2": -18.1, "asymmetry": 0.24, "Vzz_axis": "towards a neighbouring O"}}, "mean_isomer_shift_mm_per_s": -13.6}, "ground_state": {"method": "r²SCAN+rVV10", "program": "dft", "energy_above_hull_meV_per_atom": 0, "magnetic_order": "ferromagnetic"}, "notes_on_the_results": {"notes": ["No hyperfine field is given, since in our tests at Eu and Gd its contact part was 3 to 8 times the whole measured field.", "The remaining notes are on the crystal's structure and ground state.", "The ground state's band edges weren't searched for again with spin–orbit coupling, so its gap with that may be too wide."]}, "run_times": {"this_property": ["r²SCAN+rVV10 single point with electric field gradients (22 atoms, 96 k-points, spin-polarised): 3.2 min on 16 vCPUs (AMD EPYC)."]}}